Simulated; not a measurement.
{"material": "amorphous Hf₂La₂O₇ on 4H-SiC", "family": "amorphous insulators on GaN and silicon carbide", "design": {"channel": "4H-SiC", "host": "Hf", "guest": "La", "share": 0.5, "nitrogen": 0}, "what": "one periodic stack of amorphous Hf₂La₂O₇ and 4H-SiC(0001), with two interfaces", "formula": "Hf16La16C120H24O68Si120", "method": "Quenched from the melt with the learned potential PET-MAD, and partly relaxed in r²SCAN with the channel's inner planes held. The barriers use this stack's line-up, HSE06 edges for the channel, and dielectric-dependent PBE0 edges for the vibrating glass. The channel is two mirrored halves, whose backs are capped with hydrogen and face each other across a gap.", "check_against_measurements": {"summary": "Barriers for holes were compared with 18 photoemission values from three groups, mostly of simple oxides on GaN. A change of insulator within one group's values was 0.63 eV off, against 1.03 eV for predicting no change, but among the metal oxides alone it was hardly better than predicting no change. Barriers for electrons failed the same check (1.6 eV off, no better than no change), and oxynitrides, the interface's own dipole and the other properties are unchecked.", "properties": {"barrier for holes": {"bar": "missed, with an error in a change of 0.63 eV, where 0.5 was allowed and predicting no change gives 1.03", "least_change_taken_as_resolved": "0.65 eV"}}, "failed": {"barrier for electrons": "an error in a change of 1.63 eV, against a bar of 0.50 and 1.60 for predicting no change"}}, "known_limit": "Against 12 measured cases on GaN and SiC, ten of this method's conduction edges were within about 0.8 eV, as often high as low. MgO's was about 3 eV too low, and that of an oxide of Al and Ti 1.5 eV too high. So a change in the barrier for electrons between insulators was no better than predicting none.", "caveats": ["By our own rule, a cell is partly crystallised if its cations' strongest Bragg peak is over half a perfect crystal's. Glassy ones have 0.15 to 0.4 of it, and some lie between.", "The hybrid's gaps of these glasses can miss those of real films by about 2 eV either way. Silica's is 9.9 eV against a measured 8.9 (Afanas'ev and Stesmans, 2000), and MgO's barriers on GaN are 2.3 eV for holes and 0.1 for electrons, against a measured 1.2 and 2.8 (Supardan and colleagues, 2019)."], "against_photoemission": "This very pair wasn't compared. In the check's Al₂Hf₂O₇ on 4H-SiC, the insulator's conduction edge over the channel's valence edge is 0.24 eV below one group's measured value, and the barrier for holes is 1.01 eV above one group's measured value. In the check's HfO₂ on 4H-SiC, the insulator's conduction edge over the channel's valence edge is 0.23 eV above one group's measured value, and the barrier for holes is 0.57 eV above one group's measured value. This design may miss by another amount.", "quench_ps": 13.8, "partly_crystallised": false, "strongest_bragg_peak_of_the_cations": 0.272, "barriers_ev": {"electrons": 0.144, "holes": 2.483}, "r2scan_gap_at_one_k_point_ev": 2.217, "largest_force_left_ev_angstrom": 0.084, "structure_from_learned_potential": {"lattice_angstrom": [[9.228, 5.328, 0.0], [-9.228, 5.328, 0.0], [0.0, 0.0, 44.609]], "sites_fractional": [["Si", 0.9989, 0.5029, 0.6144], ["Si", 0.1674, 0.8374, 0.6155], ["Si", 0.002, 0.0098, 0.6142], ["Si", 0.1723, 0.3442, 0.6134], ["Si", 0.3309, 0.6698, 0.6153], ["Si", 0.3307, 0.1708, 0.6152], ["Si", 0.5016, 0.5032, 0.6154], ["Si", 0.6675, 0.8371, 0.6148], ["Si", 0.5021, 0.0043, 0.6155], ["Si", 0.6615, 0.3321, 0.6131], ["Si", 0.8332, 0.6665, 0.6138], ["Si", 0.8325, 0.1694, 0.6148], ["C", 0.1652, 0.6693, 0.6008], ["C", 0.334, 0.0032, 0.6015], ["C", 0.1676, 0.1731, 0.5999], ["C", 0.3385, 0.5087, 0.6], ["C", 0.4994, 0.8359, 0.6015], ["C", 0.4977, 0.3355, 0.6002], ["C", 0.6684, 0.6704, 0.6009], ["C", 0.8326, 0.0032, 0.6002], ["C", 0.6663, 0.1682, 0.6001], ["C", 0.8318, 0.4997, 0.6001], ["C", 0.0005, 0.8378, 0.6015], ["C", 0.9996, 0.3368, 0.6009], ["Si", 0.1665, 0.667, 0.5581], ["Si", 0.3335, 0.0005, 0.5585], ["Si", 0.167, 0.1678, 0.5578], ["Si", 0.3346, 0.5018, 0.5579], ["Si", 0.4997, 0.8336, 0.5584], ["Si", 0.4991, 0.3336, 0.558], ["Si", 0.6667, 0.6673, 0.5582], ["Si", 0.8331, 0.0004, 0.558], ["Si", 0.6664, 0.1665, 0.5579], ["Si", 0.8331, 0.4998, 0.5577], ["Si", 0.0002, 0.8342, 0.5584], ["Si", 0.9996, 0.3338, 0.5581], ["C", 0.1667, 0.5, 0.5439], ["C", 0.3333, 0.8333, 0.5439], ["C", 0.1667, 1.0, 0.5439], ["C", 0.3333, 0.3333, 0.5439], ["C", 0.5, 0.6667, 0.5439], ["C", 0.5, 0.1667, 0.5439], ["C", 0.6667, 0.5, 0.5439], ["C", 0.8333, 0.8333, 0.5439], ["C", 0.6667, 1.0, 0.5439], ["C", 0.8333, 0.3333, 0.5439], ["C", 0.0, 0.6667, 0.5439], ["C", 0.0, 0.1667, 0.5439], ["Si", 0.1667, 0.5, 0.5014], ["Si", 0.3333, 0.8333, 0.5014], ["Si", 0.1667, 1.0, 0.5014], ["Si", 0.3333, 0.3333, 0.5014], ["Si", 0.5, 0.6667, 0.5014], ["Si", 0.5, 0.1667, 0.5014], ["Si", 0.6667, 0.5, 0.5014], ["Si", 0.8333, 0.8333, 0.5014], ["Si", 0.6667, 1.0, 0.5014], ["Si", 0.8333, 0.3333, 0.5014], ["Si", 0.0, 0.6667, 0.5014], ["Si", 0.0, 0.1667, 0.5014], ["C", 0.1667, 0.6667, 0.4873], ["C", 0.3333, 0.0, 0.4873], ["C", 0.1667, 0.1667, 0.4873], ["C", 0.3333, 0.5, 0.4873], ["C", 0.5, 0.8333, 0.4873], ["C", 0.5, 0.3333, 0.4873], ["C", 0.6667, 0.6667, 0.4873], ["C", 0.8333, 0.0, 0.4873], ["C", 0.6667, 0.1667, 0.4873], ["C", 0.8333, 0.5, 0.4873], ["C", 0.0, 0.8333, 0.4873], ["C", 0.0, 0.3333, 0.4873], ["Si", 0.1667, 0.6667, 0.445], ["Si", 0.3333, 0.0, 0.445], ["Si", 0.1667, 0.1667, 0.445], ["Si", 0.3333, 0.5, 0.445], ["Si", 0.5, 0.8333, 0.445], ["Si", 0.5, 0.3333, 0.445], ["Si", 0.6667, 0.6667, 0.445], ["Si", 0.8333, 0.0, 0.445], ["Si", 0.6667, 0.1667, 0.445], ["Si", 0.8333, 0.5, 0.445], ["Si", 0.0, 0.8333, 0.445], ["Si", 0.0, 0.3333, 0.445], ["C", 1.0, 0.5, 0.431], ["C", 0.1667, 0.8333, 0.431], ["C", 0.0, 0.0, 0.431], ["C", 0.1667, 0.3333, 0.431], ["C", 0.3333, 0.6667, 0.431], ["C", 0.3333, 0.1667, 0.431], ["C", 0.5, 0.5, 0.431], ["C", 0.6667, 0.8333, 0.431], ["C", 0.5, 1.0, 0.431], ["C", 0.6667, 0.3333, 0.431], ["C", 0.8333, 0.6667, 0.431], ["C", 0.8333, 0.1667, 0.431], ["Si", 1.0, 0.5, 0.3886], ["Si", 0.1667, 0.8333, 0.3886], ["Si", 0.0, 0.0, 0.3886], ["Si", 0.1667, 0.3333, 0.3886], ["Si", 0.3333, 0.6667, 0.3886], ["Si", 0.3333, 0.1667, 0.3886], ["Si", 0.5, 0.5, 0.3886], ["Si", 0.6667, 0.8333, 0.3886], ["Si", 0.5, 1.0, 0.3886], ["Si", 0.6667, 0.3333, 0.3886], ["Si", 0.8333, 0.6667, 0.3886], ["Si", 0.8333, 0.1667, 0.3886], ["C", 0.1667, 0.6667, 0.3744], ["C", 0.3333, 0.0, 0.3744], ["C", 0.1667, 0.1667, 0.3744], ["C", 0.3333, 0.5, 0.3744], ["C", 0.5, 0.8333, 0.3744], ["C", 0.5, 0.3333, 0.3744], ["C", 0.6667, 0.6667, 0.3744], ["C", 0.8333, 0.0, 0.3744], ["C", 0.6667, 0.1667, 0.3744], ["C", 0.8333, 0.5, 0.3744], ["C", 0.0, 0.8333, 0.3744], ["C", 0.0, 0.3333, 0.3744], ["H", 0.1667, 0.6667, 0.3504], ["H", 0.3333, 0.0, 0.3504], ["H", 0.1667, 0.1667, 0.3504], ["H", 0.3333, 0.5, 0.3504], ["H", 0.5, 0.8333, 0.3504], ["H", 0.5, 0.3333, 0.3504], ["H", 0.6667, 0.6667, 0.3504], ["H", 0.8333, 0.0, 0.3504], ["H", 0.6667, 0.1667, 0.3504], ["H", 0.8333, 0.5, 0.3504], ["H", 0.0, 0.8333, 0.3504], ["H", 0.0, 0.3333, 0.3504], ["Si", 0.0021, 0.5011, 0.9986], ["Si", 0.1654, 0.8375, 0.0004], ["Si", 0.9987, 0.9995, 0.0025], ["Si", 0.1608, 0.3302, 0.9989], ["Si", 0.337, 0.6715, 0.9983], ["Si", 0.3332, 0.1665, 0.0005], ["Si", 0.4979, 0.5017, 0.0004], ["Si", 0.6708, 0.8355, 0.0019], ["Si", 0.5005, 0.0, 0.001], ["Si", 0.6612, 0.3351, 0.9992], ["Si", 0.8361, 0.6695, 0.9984], ["Si", 0.8311, 0.1715, 0.0013], ["C", 0.1685, 0.6702, 0.0125], ["C", 0.3338, 0.0009, 0.0143], ["C", 0.1672, 0.1676, 0.014], ["C", 0.3292, 0.5007, 0.0128], ["C", 0.5014, 0.8344, 0.0145], ["C", 0.4971, 0.3343, 0.0145], ["C", 0.6681, 0.6664, 0.0139], ["C", 0.8343, 0.0046, 0.0152], ["C", 0.6635, 0.1691, 0.014], ["C", 0.8331, 0.5005, 0.0126], ["C", 0.9992, 0.8334, 0.015], ["C", 0.9997, 0.3355, 0.0145], ["Si", 0.167, 0.667, 0.0557], ["Si", 0.3334, 0.0001, 0.0566], ["Si", 0.1672, 0.1674, 0.0565], ["Si", 0.3321, 0.5002, 0.0558], ["Si", 0.4998, 0.8331, 0.0566], ["Si", 0.4996, 0.3335, 0.0565], ["Si", 0.6672, 0.6662, 0.0563], ["Si", 0.8335, 0.001, 0.0571], ["Si", 0.6661, 0.1674, 0.0565], ["Si", 0.8333, 0.5001, 0.0556], ["Si", 0.9996, 0.8327, 0.0568], ["Si", 0.0002, 0.3341, 0.0565], ["C", 0.1667, 0.5, 0.0704], ["C", 0.3333, 0.8333, 0.0704], ["C", 0.1667, 1.0, 0.0704], ["C", 0.3333, 0.3333, 0.0704], ["C", 0.5, 0.6667, 0.0704], ["C", 0.5, 0.1667, 0.0704], ["C", 0.6667, 0.5, 0.0704], ["C", 0.8333, 0.8333, 0.0704], ["C", 0.6667, 1.0, 0.0704], ["C", 0.8333, 0.3333, 0.0704], ["C", 0.0, 0.6667, 0.0704], ["C", 0.0, 0.1667, 0.0704], ["Si", 0.1667, 0.5, 0.1129], ["Si", 0.3333, 0.8333, 0.1129], ["Si", 0.1667, 1.0, 0.1129], ["Si", 0.3333, 0.3333, 0.1129], ["Si", 0.5, 0.6667, 0.1129], ["Si", 0.5, 0.1667, 0.1129], ["Si", 0.6667, 0.5, 0.1129], ["Si", 0.8333, 0.8333, 0.1129], ["Si", 0.6667, 1.0, 0.1129], ["Si", 0.8333, 0.3333, 0.1129], ["Si", 0.0, 0.6667, 0.1129], ["Si", 0.0, 0.1667, 0.1129], ["C", 0.1667, 0.6667, 0.127], ["C", 0.3333, 0.0, 0.127], ["C", 0.1667, 0.1667, 0.127], ["C", 0.3333, 0.5, 0.127], ["C", 0.5, 0.8333, 0.127], ["C", 0.5, 0.3333, 0.127], ["C", 0.6667, 0.6667, 0.127], ["C", 0.8333, 0.0, 0.127], ["C", 0.6667, 0.1667, 0.127], ["C", 0.8333, 0.5, 0.127], ["C", 0.0, 0.8333, 0.127], ["C", 0.0, 0.3333, 0.127], ["Si", 0.1667, 0.6667, 0.1693], ["Si", 0.3333, 0.0, 0.1693], ["Si", 0.1667, 0.1667, 0.1693], ["Si", 0.3333, 0.5, 0.1693], ["Si", 0.5, 0.8333, 0.1693], ["Si", 0.5, 0.3333, 0.1693], ["Si", 0.6667, 0.6667, 0.1693], ["Si", 0.8333, 0.0, 0.1693], ["Si", 0.6667, 0.1667, 0.1693], ["Si", 0.8333, 0.5, 0.1693], ["Si", 0.0, 0.8333, 0.1693], ["Si", 0.0, 0.3333, 0.1693], ["C", 1.0, 0.5, 0.1833], ["C", 0.1667, 0.8333, 0.1833], ["C", 0.0, 0.0, 0.1833], ["C", 0.1667, 0.3333, 0.1833], ["C", 0.3333, 0.6667, 0.1833], ["C", 0.3333, 0.1667, 0.1833], ["C", 0.5, 0.5, 0.1833], ["C", 0.6667, 0.8333, 0.1833], ["C", 0.5, 1.0, 0.1833], ["C", 0.6667, 0.3333, 0.1833], ["C", 0.8333, 0.6667, 0.1833], ["C", 0.8333, 0.1667, 0.1833], ["Si", 1.0, 0.5, 0.2258], ["Si", 0.1667, 0.8333, 0.2258], ["Si", 0.0, 0.0, 0.2258], ["Si", 0.1667, 0.3333, 0.2258], ["Si", 0.3333, 0.6667, 0.2258], ["Si", 0.3333, 0.1667, 0.2258], ["Si", 0.5, 0.5, 0.2258], ["Si", 0.6667, 0.8333, 0.2258], ["Si", 0.5, 1.0, 0.2258], ["Si", 0.6667, 0.3333, 0.2258], ["Si", 0.8333, 0.6667, 0.2258], ["Si", 0.8333, 0.1667, 0.2258], ["C", 0.1667, 0.6667, 0.2399], ["C", 0.3333, 0.0, 0.2399], ["C", 0.1667, 0.1667, 0.2399], ["C", 0.3333, 0.5, 0.2399], ["C", 0.5, 0.8333, 0.2399], ["C", 0.5, 0.3333, 0.2399], ["C", 0.6667, 0.6667, 0.2399], ["C", 0.8333, 0.0, 0.2399], ["C", 0.6667, 0.1667, 0.2399], ["C", 0.8333, 0.5, 0.2399], ["C", 0.0, 0.8333, 0.2399], ["C", 0.0, 0.3333, 0.2399], ["H", 0.1667, 0.6667, 0.2639], ["H", 0.3333, 0.0, 0.2639], ["H", 0.1667, 0.1667, 0.2639], ["H", 0.3333, 0.5, 0.2639], ["H", 0.5, 0.8333, 0.2639], ["H", 0.5, 0.3333, 0.2639], ["H", 0.6667, 0.6667, 0.2639], ["H", 0.8333, 0.0, 0.2639], ["H", 0.6667, 0.1667, 0.2639], ["H", 0.8333, 0.5, 0.2639], ["H", 0.0, 0.8333, 0.2639], ["H", 0.0, 0.3333, 0.2639], ["La", 0.2157, 0.5161, 0.9185], ["O", 0.1662, 0.8598, 0.9634], ["Hf", 0.5453, 0.8457, 0.936], ["O", 0.2815, 0.4108, 0.7186], ["O", 0.9946, 0.5132, 0.6525], ["O", 0.0745, 0.8893, 0.8508], ["Hf", 0.1178, 0.9617, 0.7485], ["O", 0.6893, 0.8465, 0.7086], ["O", 0.3247, 0.1801, 0.8408], ["O", 0.1875, 0.7084, 0.8471], ["O", 0.8479, 0.4909, 0.7703], ["O", 0.3356, 0.0765, 0.7497], ["O", 0.7387, 0.0099, 0.916], ["O", 0.6881, 0.758, 0.7986], ["O", 0.7811, 0.6051, 0.7082], ["La", 0.4556, 0.1552, 0.6884], ["O", 0.015, 0.5527, 0.8994], ["O", 0.5157, 0.6857, 0.9073], ["O", 0.1291, 0.0583, 0.7883], ["O", 0.3258, 0.1717, 0.6515], ["La", 0.3813, 0.8642, 0.7512], ["O", 0.4883, 0.4933, 0.964], ["O", 0.1882, 0.3721, 0.6489], ["O", 0.1372, 0.3079, 0.9623], ["O", 0.3816, 0.3779, 0.7853], ["La", 0.9189, 0.9142, 0.8222], ["O", 0.6706, 0.9935, 0.7676], ["Hf", 0.0054, 0.6871, 0.8697], ["O", 0.5717, 0.5385, 0.8497], ["O", 0.865, 0.5812, 0.8364], ["Hf", 0.7283, 0.02, 0.8715], ["O", 0.4282, 0.1615, 0.9063], ["O", 0.5353, 0.0065, 0.7116], ["O", 0.1122, 0.7645, 0.7683], ["O", 0.8583, 0.6885, 0.9621], ["O", 0.2953, 0.6963, 0.713], ["La", 0.5615, 0.3151, 0.863], ["La", 0.8308, 0.3819, 0.9276], ["La", 0.0837, 0.2351, 0.6869], ["O", 0.0681, 0.0487, 0.7164], ["O", 0.0046, 0.2884, 0.9073], ["O", 0.8702, 0.7208, 0.8994], ["O", 0.0045, 0.0257, 0.6507], ["O", 0.5431, 0.9168, 0.8453], ["O", 0.6691, 0.8449, 0.6522], ["O", 0.2456, 0.4743, 0.8618], ["O", 0.8263, 0.1631, 0.6516], ["O", 0.4275, 0.8975, 0.9074], ["Hf", 0.6634, 0.6531, 0.8872], ["O", 0.0187, 0.0285, 0.9099], ["O", 0.6875, 0.316, 0.7085], ["La", 0.6699, 0.5316, 0.7968], ["O", 0.7349, 0.8335, 0.8627], ["O", 0.5039, 0.6498, 0.7487], ["Hf", 0.2923, 0.4734, 0.7607], ["O", 0.8492, 0.139, 0.7081], ["La", 0.8268, 0.273, 0.7411], ["Hf", 0.6773, 0.007, 0.6809], ["O", 0.0971, 0.807, 0.7114], ["Hf", 0.351, 0.1704, 0.7956], ["La", 0.3245, 0.9503, 0.8583], ["Hf", 0.3419, 0.989, 0.9336], ["La", 0.1532, 0.2331, 0.8697], ["Hf", 0.4594, 0.3418, 0.9349], ["O", 0.9783, 0.516, 0.7088], ["Hf", 0.693, 0.8245, 0.7542], ["O", 0.6324, 0.4573, 0.9065], ["O", 0.8322, 0.6495, 0.6508], ["Hf", 0.9382, 0.6425, 0.738], ["O", 0.829, 0.1799, 0.9647], ["O", 0.1645, 0.8705, 0.9067], ["O", 0.3116, 0.6425, 0.7893], ["O", 0.8985, 0.1087, 0.8437], ["O", 0.3164, 0.6731, 0.6528], ["O", 0.167, 0.8318, 0.6526], ["La", 0.8965, 0.845, 0.6845], ["O", 0.4944, 0.9883, 0.9635], ["La", 0.4254, 0.6595, 0.8365], ["La", 0.4578, 0.6135, 0.6892], ["O", 0.8819, 0.8047, 0.7538], ["Hf", 0.9597, 0.1384, 0.9378], ["La", 0.6444, 0.1081, 0.8104], ["La", 0.0683, 0.5699, 0.8022], ["O", 0.3142, 0.3528, 0.9098], ["O", 0.0104, 0.4979, 0.9621], ["O", 0.5776, 0.2893, 0.8072], ["O", 0.5183, 0.0137, 0.6527], ["O", 0.075, 0.3943, 0.7682], ["O", 0.3402, 0.1594, 0.963], ["Hf", 0.8037, 0.4728, 0.6778], ["O", 0.3574, 0.6881, 0.9612], ["O", 0.3982, 0.0054, 0.8046], ["O", 0.6797, 0.8418, 0.9657], ["O", 0.6546, 0.3274, 0.6502], ["Hf", 0.1599, 0.6808, 0.6807], ["O", 0.5087, 0.5084, 0.6517], ["Hf", 0.9976, 0.8507, 0.9332], ["O", 0.6866, 0.1881, 0.8631], ["O", 0.994, 0.9952, 0.9657], ["O", 0.6435, 0.3339, 0.9626]]}, "structure_after_r2scan": {"lattice_angstrom": [[9.228, 5.328, 0.0], [-9.228, 5.328, 0.0], [0.0, 0.0, 44.609]], "sites_fractional": [["Si", 0.999, 0.4998, 0.6134], ["Si", 0.166, 0.8317, 0.6156], ["Si", 0.9992, 0.0054, 0.6143], ["Si", 0.1656, 0.3398, 0.6134], ["Si", 0.3329, 0.6666, 0.6142], ["Si", 0.3308, 0.1667, 0.6162], ["Si", 0.497, 0.498, 0.615], ["Si", 0.6673, 0.8337, 0.6141], ["Si", 0.5032, 0.0005, 0.6153], ["Si", 0.6612, 0.3298, 0.6134], ["Si", 0.8294, 0.6599, 0.6145], ["Si", 0.831, 0.1681, 0.6134], ["C", 0.166, 0.6667, 0.6004], ["C", 0.3331, 0.9995, 0.6022], ["C", 0.167, 0.1698, 0.6008], ["C", 0.3343, 0.5026, 0.5997], ["C", 0.5, 0.8331, 0.6007], ["C", 0.4964, 0.3317, 0.6006], ["C", 0.6659, 0.6657, 0.601], ["C", 0.832, 0.0008, 0.5999], ["C", 0.6643, 0.1662, 0.5995], ["C", 0.8309, 0.4966, 0.5999], ["C", 0.9983, 0.8332, 0.6021], ["C", 0.9972, 0.3341, 0.5996], ["Si", 0.1667, 0.6666, 0.558], ["Si", 0.3334, 1.0, 0.5588], ["Si", 0.1671, 0.1674, 0.5583], ["Si", 0.3338, 0.5007, 0.5579], ["Si", 0.5, 0.8333, 0.5582], ["Si", 0.4988, 0.3326, 0.5582], ["Si", 0.6664, 0.6664, 0.5583], ["Si", 0.833, 0.0, 0.5578], ["Si", 0.6659, 0.1664, 0.5577], ["Si", 0.8327, 0.499, 0.5577], ["Si", 0.9997, 0.8332, 0.5586], ["Si", 0.9992, 0.3334, 0.5576], ["C", 0.1667, 0.5, 0.5439], ["C", 0.3333, 0.8333, 0.5439], ["C", 0.1667, 1.0, 0.5439], ["C", 0.3333, 0.3333, 0.5439], ["C", 0.5, 0.6667, 0.5439], ["C", 0.5, 0.1667, 0.5439], ["C", 0.6667, 0.5, 0.5439], ["C", 0.8333, 0.8333, 0.5439], ["C", 0.6667, 1.0, 0.5439], ["C", 0.8333, 0.3333, 0.5439], ["C", 0.0, 0.6667, 0.5439], ["C", 0.0, 0.1667, 0.5439], ["Si", 0.1667, 0.5, 0.5014], ["Si", 0.3333, 0.8333, 0.5014], ["Si", 0.1667, 1.0, 0.5014], ["Si", 0.3333, 0.3333, 0.5014], ["Si", 0.5, 0.6667, 0.5014], ["Si", 0.5, 0.1667, 0.5014], ["Si", 0.6667, 0.5, 0.5014], ["Si", 0.8333, 0.8333, 0.5014], ["Si", 0.6667, 1.0, 0.5014], ["Si", 0.8333, 0.3333, 0.5014], ["Si", 0.0, 0.6667, 0.5014], ["Si", 0.0, 0.1667, 0.5014], ["C", 0.1667, 0.6667, 0.4873], ["C", 0.3333, 0.0, 0.4873], ["C", 0.1667, 0.1667, 0.4873], ["C", 0.3333, 0.5, 0.4873], ["C", 0.5, 0.8333, 0.4873], ["C", 0.5, 0.3333, 0.4873], ["C", 0.6667, 0.6667, 0.4873], ["C", 0.8333, 0.0, 0.4873], ["C", 0.6667, 0.1667, 0.4873], ["C", 0.8333, 0.5, 0.4873], ["C", 0.0, 0.8333, 0.4873], ["C", 0.0, 0.3333, 0.4873], ["Si", 0.1667, 0.6667, 0.445], ["Si", 0.3333, 0.0, 0.445], ["Si", 0.1667, 0.1667, 0.445], ["Si", 0.3333, 0.5, 0.445], ["Si", 0.5, 0.8333, 0.445], ["Si", 0.5, 0.3333, 0.445], ["Si", 0.6667, 0.6667, 0.445], ["Si", 0.8333, 0.0, 0.445], ["Si", 0.6667, 0.1667, 0.445], ["Si", 0.8333, 0.5, 0.445], ["Si", 0.0, 0.8333, 0.445], ["Si", 0.0, 0.3333, 0.445], ["C", 1.0, 0.5, 0.431], ["C", 0.1667, 0.8333, 0.431], ["C", 0.0, 0.0, 0.431], ["C", 0.1667, 0.3333, 0.431], ["C", 0.3333, 0.6667, 0.431], ["C", 0.3333, 0.1667, 0.431], ["C", 0.5, 0.5, 0.431], ["C", 0.6667, 0.8333, 0.431], ["C", 0.5, 1.0, 0.431], ["C", 0.6667, 0.3333, 0.431], ["C", 0.8333, 0.6667, 0.431], ["C", 0.8333, 0.1667, 0.431], ["Si", 1.0, 0.5, 0.3886], ["Si", 0.1667, 0.8333, 0.3886], ["Si", 0.0, 0.0, 0.3886], ["Si", 0.1667, 0.3333, 0.3886], ["Si", 0.3333, 0.6667, 0.3886], ["Si", 0.3333, 0.1667, 0.3886], ["Si", 0.5, 0.5, 0.3886], ["Si", 0.6667, 0.8333, 0.3886], ["Si", 0.5, 1.0, 0.3886], ["Si", 0.6667, 0.3333, 0.3886], ["Si", 0.8333, 0.6667, 0.3886], ["Si", 0.8333, 0.1667, 0.3886], ["C", 0.1667, 0.6667, 0.3744], ["C", 0.3333, 0.0, 0.3744], ["C", 0.1667, 0.1667, 0.3744], ["C", 0.3333, 0.5, 0.3744], ["C", 0.5, 0.8333, 0.3744], ["C", 0.5, 0.3333, 0.3744], ["C", 0.6667, 0.6667, 0.3744], ["C", 0.8333, 0.0, 0.3744], ["C", 0.6667, 0.1667, 0.3744], ["C", 0.8333, 0.5, 0.3744], ["C", 0.0, 0.8333, 0.3744], ["C", 0.0, 0.3333, 0.3744], ["H", 0.1667, 0.6667, 0.3504], ["H", 0.3333, 0.0, 0.3504], ["H", 0.1667, 0.1667, 0.3504], ["H", 0.3333, 0.5, 0.3504], ["H", 0.5, 0.8333, 0.3504], ["H", 0.5, 0.3333, 0.3504], ["H", 0.6667, 0.6667, 0.3504], ["H", 0.8333, 0.0, 0.3504], ["H", 0.6667, 0.1667, 0.3504], ["H", 0.8333, 0.5, 0.3504], ["H", 0.0, 0.8333, 0.3504], ["H", 0.0, 0.3333, 0.3504], ["Si", 0.0042, 0.4993, 0.999], ["Si", 0.167, 0.8358, 0.0004], ["Si", 0.0002, 0.9975, 0.0021], ["Si", 0.162, 0.3275, 0.999], ["Si", 0.339, 0.6701, 0.9989], ["Si", 0.3347, 0.1643, 0.0001], ["Si", 0.4981, 0.4989, 0.9998], ["Si", 0.6721, 0.8337, 0.0017], ["Si", 0.502, 0.9977, 0.0007], ["Si", 0.6627, 0.333, 0.9992], ["Si", 0.837, 0.6675, 0.9982], ["Si", 0.8329, 0.1694, 0.0007], ["C", 0.1699, 0.6689, 0.0126], ["C", 0.3355, 0.9993, 0.0141], ["C", 0.1686, 0.1654, 0.0138], ["C", 0.3303, 0.4986, 0.0127], ["C", 0.5032, 0.8331, 0.0146], ["C", 0.4983, 0.3327, 0.0142], ["C", 0.6683, 0.6641, 0.0135], ["C", 0.8358, 0.0029, 0.0148], ["C", 0.6653, 0.1672, 0.0137], ["C", 0.8346, 0.499, 0.0123], ["C", 0.0003, 0.8318, 0.0148], ["C", 0.0009, 0.3333, 0.0144], ["Si", 0.1672, 0.6669, 0.0558], ["Si", 0.3337, 0.9999, 0.0565], ["Si", 0.1674, 0.1669, 0.0564], ["Si", 0.3322, 0.4996, 0.0558], ["Si", 0.5002, 0.833, 0.0566], ["Si", 0.4996, 0.3331, 0.0564], ["Si", 0.6671, 0.6657, 0.0561], ["Si", 0.8338, 0.0009, 0.0568], ["Si", 0.6663, 0.1669, 0.0563], ["Si", 0.8334, 0.4998, 0.0556], ["Si", 0.9997, 0.8325, 0.0567], ["Si", 0.0003, 0.3334, 0.0564], ["C", 0.1667, 0.5, 0.0704], ["C", 0.3333, 0.8333, 0.0704], ["C", 0.1667, 1.0, 0.0704], ["C", 0.3333, 0.3333, 0.0704], ["C", 0.5, 0.6667, 0.0704], ["C", 0.5, 0.1667, 0.0704], ["C", 0.6667, 0.5, 0.0704], ["C", 0.8333, 0.8333, 0.0704], ["C", 0.6667, 1.0, 0.0704], ["C", 0.8333, 0.3333, 0.0704], ["C", 0.0, 0.6667, 0.0704], ["C", 0.0, 0.1667, 0.0704], ["Si", 0.1667, 0.5, 0.1129], ["Si", 0.3333, 0.8333, 0.1129], ["Si", 0.1667, 1.0, 0.1129], ["Si", 0.3333, 0.3333, 0.1129], ["Si", 0.5, 0.6667, 0.1129], ["Si", 0.5, 0.1667, 0.1129], ["Si", 0.6667, 0.5, 0.1129], ["Si", 0.8333, 0.8333, 0.1129], ["Si", 0.6667, 1.0, 0.1129], ["Si", 0.8333, 0.3333, 0.1129], ["Si", 0.0, 0.6667, 0.1129], ["Si", 0.0, 0.1667, 0.1129], ["C", 0.1667, 0.6667, 0.127], ["C", 0.3333, 0.0, 0.127], ["C", 0.1667, 0.1667, 0.127], ["C", 0.3333, 0.5, 0.127], ["C", 0.5, 0.8333, 0.127], ["C", 0.5, 0.3333, 0.127], ["C", 0.6667, 0.6667, 0.127], ["C", 0.8333, 0.0, 0.127], ["C", 0.6667, 0.1667, 0.127], ["C", 0.8333, 0.5, 0.127], ["C", 0.0, 0.8333, 0.127], ["C", 0.0, 0.3333, 0.127], ["Si", 0.1667, 0.6667, 0.1693], ["Si", 0.3333, 0.0, 0.1693], ["Si", 0.1667, 0.1667, 0.1693], ["Si", 0.3333, 0.5, 0.1693], ["Si", 0.5, 0.8333, 0.1693], ["Si", 0.5, 0.3333, 0.1693], ["Si", 0.6667, 0.6667, 0.1693], ["Si", 0.8333, 0.0, 0.1693], ["Si", 0.6667, 0.1667, 0.1693], ["Si", 0.8333, 0.5, 0.1693], ["Si", 0.0, 0.8333, 0.1693], ["Si", 0.0, 0.3333, 0.1693], ["C", 1.0, 0.5, 0.1833], ["C", 0.1667, 0.8333, 0.1833], ["C", 0.0, 0.0, 0.1833], ["C", 0.1667, 0.3333, 0.1833], ["C", 0.3333, 0.6667, 0.1833], ["C", 0.3333, 0.1667, 0.1833], ["C", 0.5, 0.5, 0.1833], ["C", 0.6667, 0.8333, 0.1833], ["C", 0.5, 1.0, 0.1833], ["C", 0.6667, 0.3333, 0.1833], ["C", 0.8333, 0.6667, 0.1833], ["C", 0.8333, 0.1667, 0.1833], ["Si", 1.0, 0.5, 0.2258], ["Si", 0.1667, 0.8333, 0.2258], ["Si", 0.0, 0.0, 0.2258], ["Si", 0.1667, 0.3333, 0.2258], ["Si", 0.3333, 0.6667, 0.2258], ["Si", 0.3333, 0.1667, 0.2258], ["Si", 0.5, 0.5, 0.2258], ["Si", 0.6667, 0.8333, 0.2258], ["Si", 0.5, 1.0, 0.2258], ["Si", 0.6667, 0.3333, 0.2258], ["Si", 0.8333, 0.6667, 0.2258], ["Si", 0.8333, 0.1667, 0.2258], ["C", 0.1667, 0.6667, 0.2399], ["C", 0.3333, 0.0, 0.2399], ["C", 0.1667, 0.1667, 0.2399], ["C", 0.3333, 0.5, 0.2399], ["C", 0.5, 0.8333, 0.2399], ["C", 0.5, 0.3333, 0.2399], ["C", 0.6667, 0.6667, 0.2399], ["C", 0.8333, 0.0, 0.2399], ["C", 0.6667, 0.1667, 0.2399], ["C", 0.8333, 0.5, 0.2399], ["C", 0.0, 0.8333, 0.2399], ["C", 0.0, 0.3333, 0.2399], ["H", 0.1667, 0.6667, 0.2639], ["H", 0.3333, 0.0, 0.2639], ["H", 0.1667, 0.1667, 0.2639], ["H", 0.3333, 0.5, 0.2639], ["H", 0.5, 0.8333, 0.2639], ["H", 0.5, 0.3333, 0.2639], ["H", 0.6667, 0.6667, 0.2639], ["H", 0.8333, 0.0, 0.2639], ["H", 0.6667, 0.1667, 0.2639], ["H", 0.8333, 0.5, 0.2639], ["H", 0.0, 0.8333, 0.2639], ["H", 0.0, 0.3333, 0.2639], ["La", 0.2151, 0.5031, 0.9249], ["O", 0.1693, 0.8559, 0.9632], ["Hf", 0.5501, 0.8409, 0.9353], ["O", 0.346, 0.4135, 0.717], ["O", 0.9997, 0.5104, 0.6512], ["O", 0.0896, 0.8746, 0.8493], ["Hf", 0.1508, 0.945, 0.7505], ["O", 0.7496, 0.8493, 0.7077], ["O", 0.3462, 0.1739, 0.8398], ["O", 0.2084, 0.6983, 0.849], ["O", 0.8891, 0.4677, 0.771], ["O", 0.3684, 0.0646, 0.75], ["O", 0.7434, 0.0044, 0.9157], ["O", 0.7029, 0.7349, 0.7976], ["O", 0.8133, 0.5921, 0.7103], ["La", 0.4839, 0.1358, 0.688], ["O", 0.0304, 0.5411, 0.9004], ["O", 0.5287, 0.6829, 0.9071], ["O", 0.1596, 0.0503, 0.7886], ["O", 0.3275, 0.1644, 0.6533], ["La", 0.4067, 0.8411, 0.7504], ["O", 0.4851, 0.4863, 0.9633], ["O", 0.1633, 0.3623, 0.6491], ["O", 0.1408, 0.3048, 0.9621], ["O", 0.4309, 0.3772, 0.7819], ["La", 0.9407, 0.9066, 0.821], ["O", 0.7427, 0.0025, 0.7679], ["Hf", 0.0258, 0.6774, 0.8702], ["O", 0.5944, 0.5289, 0.851], ["O", 0.8896, 0.564, 0.8371], ["Hf", 0.7484, 0.0092, 0.8709], ["O", 0.4353, 0.1574, 0.9064], ["O", 0.5736, 0.9832, 0.7103], ["O", 0.15, 0.749, 0.7681], ["O", 0.8585, 0.6835, 0.9618], ["O", 0.3122, 0.6772, 0.7119], ["La", 0.5772, 0.3034, 0.8633], ["La", 0.835, 0.3787, 0.9286], ["La", 0.1689, 0.2302, 0.6849], ["O", 0.1064, 0.0323, 0.7176], ["O", 0.0155, 0.2781, 0.9061], ["O", 0.882, 0.7038, 0.8994], ["O", 0.9991, 0.018, 0.651], ["O", 0.569, 0.9065, 0.8439], ["O", 0.672, 0.8394, 0.6515], ["O", 0.2398, 0.4455, 0.8405], ["O", 0.822, 0.1671, 0.6497], ["O", 0.4333, 0.8936, 0.907], ["Hf", 0.6765, 0.6436, 0.8887], ["O", 0.0094, 0.0096, 0.9088], ["O", 0.7179, 0.2903, 0.707], ["La", 0.7198, 0.5236, 0.7974], ["O", 0.7519, 0.8209, 0.8624], ["O", 0.5339, 0.6726, 0.7454], ["Hf", 0.3423, 0.4738, 0.7582], ["O", 0.9141, 0.144, 0.7033], ["La", 0.8874, 0.263, 0.7389], ["Hf", 0.7276, 0.0115, 0.6803], ["O", 0.1274, 0.7911, 0.7118], ["Hf", 0.3834, 0.167, 0.7949], ["La", 0.3453, 0.9386, 0.8569], ["Hf", 0.3459, 0.9836, 0.9333], ["La", 0.1704, 0.2398, 0.8659], ["Hf", 0.4622, 0.3361, 0.9343], ["O", 0.005, 0.5019, 0.7079], ["Hf", 0.7362, 0.8224, 0.7528], ["O", 0.6415, 0.4471, 0.9074], ["O", 0.8255, 0.6353, 0.6513], ["Hf", 0.9742, 0.6243, 0.7393], ["O", 0.8332, 0.1773, 0.9638], ["O", 0.1711, 0.8632, 0.9064], ["O", 0.3526, 0.6428, 0.7877], ["O", 0.9149, 0.0987, 0.8418], ["O", 0.328, 0.6698, 0.6515], ["O", 0.1612, 0.8171, 0.6529], ["La", 0.948, 0.8365, 0.6838], ["O", 0.4964, 0.9831, 0.9633], ["La", 0.4726, 0.6556, 0.8326], ["La", 0.4978, 0.6381, 0.6879], ["O", 0.9151, 0.7854, 0.7573], ["Hf", 0.9588, 0.1265, 0.9367], ["La", 0.6755, 0.104, 0.8094], ["La", 0.1135, 0.5402, 0.8053], ["O", 0.3278, 0.3601, 0.9067], ["O", 0.0164, 0.4953, 0.9624], ["O", 0.606, 0.2824, 0.808], ["O", 0.5222, 0.0056, 0.6522], ["O", 0.1268, 0.3879, 0.7651], ["O", 0.3423, 0.1564, 0.9625], ["Hf", 0.8181, 0.4575, 0.6784], ["O", 0.3603, 0.6852, 0.9617], ["O", 0.43, 0.0016, 0.8047], ["O", 0.6828, 0.8403, 0.9655], ["O", 0.6564, 0.3261, 0.6506], ["Hf", 0.175, 0.6652, 0.6797], ["O", 0.4924, 0.4961, 0.6513], ["Hf", 0.0027, 0.8431, 0.933], ["O", 0.7016, 0.1746, 0.8621], ["O", 0.9978, 0.9915, 0.9651], ["O", 0.6458, 0.3308, 0.9624]]}, "definitions": "The barrier for holes is the channel's valence edge less the insulator's, and that for electrons is the insulator's conduction edge less the channel's. By our own rule, the glass's valence edge passes over one filled level for every 20 anions, which in oxides usually puts it 0.2 to 0.7 eV under the highest, and with nitrogen can put it further. Its conduction edge passes over up to as many empty levels that are spread over fewer than ten atoms.", "run_times": ["r²SCAN and HSE06 on the channel's crystal (8 atoms): 8 s on 16 vCPUs (Intel Xeon).", "melt, quench and vibrations of the glass with PET-MAD, 6 runs (99 atoms): 818 to 2,254 s each on 4 vCPUs (AMD EPYC, Intel Xeon).", "r²SCAN relaxation of the glass in the DFT code, 6 runs (99 atoms): 129 to 934 s each on 16 vCPUs (AMD EPYC, Intel Xeon).", "levels of the glass in the DFT code, once with HSE06 and twice with dielectric-dependent PBE0, 6 runs (99 atoms): 466 to 1,230 s each on 16 vCPUs (AMD EPYC, Intel Xeon).", "melt and quench of the insulator on the channel with PET-MAD, 10 runs (268 atoms): 567 to 1,858 s each on 16 vCPUs (AMD EPYC, Intel Xeon).", "r²SCAN relaxation of the stack in the DFT code, 10 runs (364 atoms): 276 to 1,226 s each on 16 vCPUs (AMD EPYC, Intel Xeon)."]}